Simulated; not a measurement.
{"material": "amorphous Mg₀.₈Si₀.₂O₀.₇₃N₀.₃₁ on monolayer MoS₂", "family": "amorphous insulators on monolayer channels", "design": {"channel": "MoS2", "host": "Mg", "guest": "Si", "share": 0.2, "nitrogen": 0.3}, "what": "one periodic stack of amorphous Mg₀.₈Si₀.₂O₀.₇₃N₀.₃₁ and monolayer MoS₂, with two interfaces", "formula": "Mg58Mo12H8N24O56S24Si15", "method": "A stack is periodic, with one perfect trigonal prismatic sheet of 12 formula units between the two faces of a film of the insulator. The film was melted and quenched alone by the learned potential PET-MAD, with every mass set to 25 u, and four hydrogens on each face, which extra anions balance (two H₂O in an oxide). Restraints kept it within 21 Å, the anions apart, and each hydrogen on an anion near its face. That potential, with D3's dispersion, laid the sheet on the film and set the stack's height. Then r²SCAN+rVV10 relaxed its atoms for up to about eight steps at Γ, and r²SCAN at one other k-point lined up the sheet and the film's middle by the potentials at their atoms. The insulator's edges are medians over 6 cells of the glass alone, which PET-MAD quenched and r²SCAN relaxed. They are from PBE0 with 1/ε∞ of exact exchange, in one snapshot of PET-MAD's zero-point and 300 K vibrations. The sheet is cut from the 2H crystal, as r²SCAN+rVV10 relaxes that. Its edges are the free sheet's in HSE06, each moved as spin–orbit coupling moves r²SCAN's. The code is our DFT code, but for the crystal, the spin–orbit shifts and the glass's ε∞, which are VASP's.", "check_against_measurements": {"summary": "This method failed its check, against 20 barriers for holes by photoemission on MoS₂ and WS₂ of one or more layers. A change of insulator was 1.31 eV off (root mean square), where 0.5 was allowed and predicting no change gives 1.28. The values were 1.0 eV off, and the worst, one each of TiO₂ and ZnO, 2.5 eV. Three changes of channel on silica were 0.95 eV off, against 0.57. Six conduction edges by internal photoemission were from 0.4 eV too low to 1.4 eV too high. These figures are from before hydrogen was tethered to the anions in the melt. The channel's gap, which the barrier for electrons subtracts, is unchecked, as are the density, the permittivity and the bonds.", "properties": {}}, "caveats": ["The barriers rest on the dipoles of the film's faces, which the potential and the assumed amount of hydrogen set, and the standard errors leave that out. The potential feels no long-range field, and nothing keeps a film unpolarised. So a stack's barriers are for the film's middle, between faces whose own can differ by 2 eV. An insulator that is grown on a sheet may meet it quite differently, and its screening of the sheet's gap isn't included.", "A stack has a gap if r²SCAN gives it over 0.3 eV at its one k-point. The others are averaged in, and the mean is unsound if they are the majority.", "By our own rule, a cell is partly crystallised if its cations' strongest Bragg peak is over half a perfect crystal's. Glassy ones have 0.15 to 0.4 of it, and some lie between.", "The hybrid's gaps of these glasses can miss those of real films by about 2 eV either way. Silica's is 9.9 eV against a measured 8.9 (Afanas'ev and Stesmans, 2000).", "The quick quench leaves defects in some films, such as molecules of water, or silicon with under four anions."], "this_stack": {"electron_barrier_ev": null, "hole_barrier_ev": null, "r2scan_gap_at_one_k_point_ev": 0.118}, "mean_of_all_stacks": {"electron_barrier_ev": null, "hole_barrier_ev": null, "percent_with_a_gap": 31.25}, "partly_crystallised": false, "strongest_bragg_peak_of_the_cations": 0.217, "closest_pair_across_without_hydrogen": {"atoms": "S–Mg", "angstrom": 2.77}, "hydrogens_on_no_anion": 0, "oxygens_with_two_or_more_hydrogens": 0, "silicons_with_under_four_anions": 0, "quench_ps": 14.4, "structure_from_learned_potential": {"lattice_angstrom": [[11.0, 0.0, 0.0], [-5.5, 9.526, 0.0], [0.0, 0.0, 27.408]], "sites_fractional": [["Mo", 0.1679, 0.6663, 0.0572], ["S", 0.835, 0.3347, 0.0008], ["S", 0.8337, 0.3334, 0.1143], ["Mo", 0.3353, 0.0007, 0.0568], ["S", 0.0006, 0.6672, 0.001], ["S", 0.0015, 0.6668, 0.1144], ["Mo", 0.1683, 0.1699, 0.057], ["S", 0.8358, 0.8345, 0.0012], ["S", 0.8349, 0.8351, 0.1149], ["Mo", 0.3345, 0.4997, 0.0574], ["S", 0.0007, 0.1679, 0.0006], ["S", 0.0015, 0.1683, 0.114], ["Mo", 0.5032, 0.8335, 0.0568], ["S", 0.168, 0.5002, 0.0004], ["S", 0.1683, 0.5005, 0.114], ["Mo", 0.5014, 0.3353, 0.0567], ["S", 0.1671, 0.9998, 0.0018], ["S", 0.1702, 0.0057, 0.1134], ["Mo", 0.6693, 0.6673, 0.058], ["S", 0.3346, 0.3343, 0.0001], ["S", 0.3356, 0.3347, 0.1138], ["Mo", 0.835, 0.001, 0.0576], ["S", 0.5028, 0.6645, 0.0015], ["S", 0.5013, 0.6673, 0.114], ["Mo", 0.6684, 0.1674, 0.057], ["S", 0.3343, 0.833, 0.0003], ["S", 0.3371, 0.8337, 0.113], ["Mo", 0.8338, 0.5, 0.0577], ["S", 0.5017, 0.1679, 0.0], ["S", 0.5, 0.1683, 0.1124], ["Mo", 0.0007, 0.8337, 0.0582], ["S", 0.6694, 0.5017, 0.0007], ["S", 0.6674, 0.5002, 0.1145], ["Mo", 0.001, 0.3339, 0.0575], ["S", 0.6697, 0.0013, 0.0002], ["S", 0.6677, 0.0007, 0.1139], ["Mg", 0.3441, 0.5018, 0.5462], ["Mg", 0.7556, 0.4768, 0.6228], ["O", 0.4873, 0.3276, 0.3232], ["O", 0.7132, 0.7887, 0.6041], ["O", 0.3029, 0.4997, 0.473], ["Si", 0.6539, 0.4441, 0.3334], ["O", 0.9675, 0.3601, 0.6369], ["O", 0.5679, 0.8945, 0.532], ["O", 0.4612, 0.836, 0.2443], ["O", 0.1823, 0.5311, 0.8151], ["O", 0.6415, 0.5902, 0.3412], ["Mg", 0.6896, 0.7704, 0.3804], ["Mg", 0.6261, 0.8808, 0.8595], ["O", 0.3209, 0.8906, 0.8392], ["Mg", 0.957, 0.9748, 0.8562], ["Mg", 0.7155, 0.3145, 0.2463], ["N", 0.1144, 0.2496, 0.4297], ["Mg", 0.0589, 0.3645, 0.5776], ["O", 0.2216, 0.2238, 0.7839], ["O", 0.6879, 0.3976, 0.3866], ["Mg", 0.3531, 0.5508, 0.7835], ["N", 0.8141, 0.1623, 0.378], ["Si", 0.7427, 0.0463, 0.4257], ["O", 0.8665, 0.6215, 0.5728], ["Si", 0.8154, 0.148, 0.8029], ["Mg", 0.4107, 0.669, 0.4272], ["Mg", 0.9357, 0.2148, 0.6916], ["O", 0.5824, 0.0812, 0.7188], ["O", 0.5014, 0.7331, 0.8085], ["Mg", 0.4213, 0.0534, 0.5815], ["Mg", 0.2755, 0.2763, 0.716], ["Mg", 0.6608, 0.3223, 0.8168], ["Mg", 0.574, 0.6166, 0.7013], ["N", 0.1614, 0.9893, 0.3548], ["O", 0.9863, 0.4627, 0.45], ["O", 0.2894, 0.7412, 0.4723], ["O", 0.5913, 0.6604, 0.4383], ["Mg", 0.1265, 0.8386, 0.7594], ["N", 0.5311, 0.1512, 0.2265], ["Mg", 0.2309, 0.5708, 0.3266], ["Mg", 0.1552, 0.5486, 0.4887], ["Mg", 0.9985, 0.3364, 0.4056], ["Mg", 0.2609, 0.7611, 0.2372], ["Mg", 0.3574, 0.7736, 0.6934], ["N", 0.3543, 0.1854, 0.553], ["N", 0.5636, 0.819, 0.7003], ["Si", 0.4969, 0.8858, 0.3597], ["O", 0.4462, 0.6372, 0.6015], ["O", 0.4031, 0.9018, 0.6285], ["Si", 0.2196, 0.8408, 0.4869], ["N", 0.9563, 0.1529, 0.8304], ["Mg", 0.4283, 0.4679, 0.3253], ["O", 0.251, 0.1353, 0.2574], ["O", 0.8352, 0.771, 0.5114], ["Mg", 0.3244, 0.7097, 0.8465], ["Si", 0.9027, 0.2138, 0.3225], ["O", 0.4605, 0.1881, 0.8057], ["O", 0.8249, 0.3058, 0.8014], ["O", 0.0309, 0.4147, 0.7225], ["O", 0.0573, 0.8845, 0.6916], ["Mg", 0.8194, 0.6804, 0.8023], ["N", 0.3122, 0.1451, 0.6707], ["Si", 0.5891, 0.6208, 0.6007], ["Mg", 0.7667, 0.6678, 0.2738], ["N", 0.5958, 0.5142, 0.6436], ["Mg", 0.5689, 0.859, 0.6133], ["O", 0.6533, 0.047, 0.8264], ["Mg", 0.2493, 0.0832, 0.8234], ["Si", 0.5204, 0.7402, 0.2686], ["N", 0.769, 0.4815, 0.2876], ["O", 0.3901, 0.5897, 0.2868], ["Mg", 0.5555, 0.342, 0.537], ["Mg", 0.8667, 0.9625, 0.6256], ["Mg", 0.7386, 0.0651, 0.52], ["Si", 0.1834, 0.1372, 0.5609], ["O", 0.9977, 0.1379, 0.3164], ["O", 0.4159, 0.4643, 0.7366], ["N", 0.6501, 0.7324, 0.2402], ["Mg", 0.1603, 0.3275, 0.8336], ["O", 0.9051, 0.5414, 0.6716], ["O", 0.7564, 0.804, 0.8458], ["Mg", 0.9209, 0.5939, 0.4353], ["N", 0.6201, 0.2667, 0.5955], ["Mg", 0.0018, 0.4883, 0.7839], ["N", 0.7937, 0.186, 0.2736], ["O", 0.6501, 0.4952, 0.8228], ["Si", 0.2804, 0.3807, 0.431], ["Mg", 0.4686, 0.2996, 0.6306], ["O", 0.3965, 0.3308, 0.4426], ["Mg", 0.4412, 0.3617, 0.7978], ["Mg", 0.821, 0.3453, 0.4939], ["O", 0.3213, 0.4811, 0.3808], ["O", 0.2191, 0.8867, 0.2039], ["Mg", 0.5637, 0.6073, 0.8525], ["O", 0.9397, 0.8256, 0.2976], ["O", 0.9029, 0.87, 0.3909], ["N", 0.1529, 0.0594, 0.8902], ["O", 0.1892, 0.5487, 0.5562], ["Si", 0.0031, 0.8354, 0.3528], ["O", 0.1762, 0.2844, 0.5587], ["Si", 0.1355, 0.0384, 0.6641], ["N", 0.7592, 0.0598, 0.6464], ["O", 0.1797, 0.6308, 0.6605], ["Mg", 0.0147, 0.8231, 0.5592], ["N", 0.807, 0.0611, 0.7466], ["Mg", 0.6625, 0.7857, 0.4979], ["Mg", 0.072, 0.0287, 0.2831], ["N", 0.74, 0.4803, 0.4857], ["O", 0.0706, 0.1356, 0.6918], ["O", 0.372, 0.4512, 0.8433], ["Mg", 0.6362, 0.1947, 0.3879], ["Mg", 0.3344, 0.0932, 0.2058], ["Mg", 0.2841, 0.9192, 0.3862], ["Mg", 0.4747, 0.0146, 0.7863], ["Mg", 0.4056, 0.033, 0.6878], ["Mg", 0.9653, 0.5482, 0.3139], ["N", 0.0728, 0.0117, 0.6038], ["N", 0.4821, 0.0282, 0.3429], ["Mg", 0.254, 0.7189, 0.5941], ["Mg", 0.0112, 0.1789, 0.4958], ["Si", 0.6695, 0.0018, 0.7015], ["O", 0.3136, 0.8872, 0.7385], ["O", 0.7501, 0.7124, 0.7398], ["O", 0.4652, 0.7587, 0.8994], ["O", 0.3384, 0.7501, 0.3697], ["Mg", 0.8945, 0.6885, 0.7073], ["Mg", 0.0168, 0.0784, 0.7656], ["Si", 0.0264, 0.4974, 0.6738], ["Mg", 0.9527, 0.9024, 0.4632], ["Mg", 0.5731, 0.0312, 0.2721], ["N", 0.587, 0.556, 0.5428], ["O", 0.5867, 0.8342, 0.3223], ["O", 0.6748, 0.1384, 0.4581], ["Mg", 0.677, 0.8301, 0.7655], ["O", 0.2106, 0.8442, 0.548], ["O", 0.0115, 0.3874, 0.3354], ["Mg", 0.3029, 0.145, 0.4763], ["N", 0.8898, 0.2461, 0.539], ["Mg", 0.4862, 0.9391, 0.4728], ["Mg", 0.0523, 0.0945, 0.3799], ["Mg", 0.5969, 0.4822, 0.4367], ["O", 0.9675, 0.6481, 0.7712], ["O", 0.1031, 0.0543, 0.5079], ["Si", 0.7597, 0.604, 0.5274], ["Mg", 0.3587, 0.1258, 0.3118], ["N", 0.583, 0.8973, 0.4127], ["Mg", 0.7766, 0.2231, 0.6054], ["N", 0.829, 0.0026, 0.4665], ["O", 0.0504, 0.9349, 0.7988], ["O", 0.0555, 0.7759, 0.4697], ["O", 0.1403, 0.6362, 0.2826], ["O", 0.9861, 0.684, 0.3692], ["N", 0.3348, 0.99, 0.4578], ["H", 0.6541, 0.7473, 0.2037], ["H", 0.8339, 0.1605, 0.2442], ["H", 0.1262, 0.846, 0.1908], ["H", 0.5576, 0.1136, 0.1964], ["H", 0.4524, 0.7594, 0.9339], ["H", 0.1846, 0.1402, 0.9141], ["H", 0.1636, 0.987, 0.91], ["H", 0.3453, 0.9321, 0.8712]]}, "structure_after_r2scan": {"lattice_angstrom": [[11.0, 0.0, 0.0], [-5.5, 9.526, 0.0], [0.0, 0.0, 27.408]], "sites_fractional": [["Mo", 0.2305, 0.7391, 0.0561], ["S", 0.8988, 0.4052, 0.9981], ["S", 0.897, 0.4058, 0.1124], ["Mo", 0.4006, 0.0744, 0.0567], ["S", 0.0653, 0.7404, 0.9985], ["S", 0.0611, 0.7355, 0.1119], ["Mo", 0.2324, 0.2412, 0.0566], ["S", 0.8994, 0.9061, 0.999], ["S", 0.8981, 0.906, 0.1132], ["Mo", 0.3985, 0.5732, 0.0561], ["S", 0.066, 0.2396, 0.999], ["S", 0.0644, 0.2397, 0.1131], ["Mo", 0.566, 0.9059, 0.0558], ["S", 0.2315, 0.573, 0.9991], ["S", 0.2312, 0.573, 0.1132], ["Mo", 0.5647, 0.4067, 0.0551], ["S", 0.2337, 0.0738, 0.0011], ["S", 0.2327, 0.0744, 0.1135], ["Mo", 0.7322, 0.7396, 0.056], ["S", 0.397, 0.4064, 0.9987], ["S", 0.3998, 0.4076, 0.1131], ["Mo", 0.899, 0.0727, 0.0558], ["S", 0.566, 0.7389, 0.9991], ["S", 0.5655, 0.7397, 0.1128], ["Mo", 0.7318, 0.2393, 0.055], ["S", 0.3982, 0.9075, 0.0], ["S", 0.3995, 0.9053, 0.1128], ["Mo", 0.8972, 0.5717, 0.0546], ["S", 0.5644, 0.2392, 0.9983], ["S", 0.568, 0.2433, 0.1119], ["Mo", 0.0647, 0.9054, 0.0564], ["S", 0.7307, 0.5733, 0.9981], ["S", 0.7317, 0.572, 0.1124], ["Mo", 0.0648, 0.406, 0.0559], ["S", 0.7322, 0.0717, 0.9984], ["S", 0.7322, 0.0734, 0.1126], ["Mg", 0.3316, 0.4862, 0.5471], ["Mg", 0.741, 0.4591, 0.6237], ["O", 0.4712, 0.3117, 0.3217], ["O", 0.7019, 0.7752, 0.6049], ["O", 0.2901, 0.4838, 0.4731], ["Si", 0.6384, 0.4267, 0.3324], ["O", 0.9533, 0.3435, 0.6375], ["O", 0.5561, 0.8761, 0.5315], ["O", 0.452, 0.8201, 0.241], ["O", 0.1662, 0.5165, 0.817], ["O", 0.6274, 0.5742, 0.3399], ["Mg", 0.6748, 0.7541, 0.3805], ["Mg", 0.6051, 0.8621, 0.8619], ["O", 0.2989, 0.8839, 0.8389], ["Mg", 0.9374, 0.9537, 0.8577], ["Mg", 0.7044, 0.2969, 0.2459], ["N", 0.1011, 0.2343, 0.4292], ["Mg", 0.0458, 0.3485, 0.5781], ["O", 0.205, 0.2008, 0.7865], ["O", 0.6714, 0.3799, 0.3855], ["Mg", 0.3364, 0.5329, 0.7865], ["N", 0.8016, 0.1464, 0.3775], ["Si", 0.7288, 0.0292, 0.4249], ["O", 0.8532, 0.6033, 0.5734], ["Si", 0.7994, 0.1297, 0.8048], ["Mg", 0.3973, 0.6545, 0.4272], ["Mg", 0.9208, 0.1991, 0.6929], ["O", 0.5679, 0.0652, 0.72], ["O", 0.4834, 0.7142, 0.8123], ["Mg", 0.4135, 0.0435, 0.5824], ["Mg", 0.2587, 0.2575, 0.7182], ["Mg", 0.648, 0.3066, 0.8163], ["Mg", 0.5559, 0.5972, 0.7035], ["N", 0.1465, 0.9717, 0.3548], ["O", 0.9737, 0.4471, 0.4502], ["O", 0.2751, 0.7252, 0.4717], ["O", 0.5775, 0.6434, 0.438], ["Mg", 0.1084, 0.8202, 0.7581], ["N", 0.5309, 0.1347, 0.2181], ["Mg", 0.2163, 0.5547, 0.3263], ["Mg", 0.1426, 0.5332, 0.4893], ["Mg", 0.9851, 0.3211, 0.4056], ["Mg", 0.2521, 0.7435, 0.2366], ["Mg", 0.3411, 0.7562, 0.6933], ["N", 0.3413, 0.171, 0.5541], ["N", 0.5472, 0.8026, 0.7031], ["Si", 0.4824, 0.8709, 0.3582], ["O", 0.4347, 0.6235, 0.6021], ["O", 0.3884, 0.8858, 0.6284], ["Si", 0.2054, 0.8257, 0.4864], ["N", 0.9392, 0.1333, 0.8331], ["Mg", 0.4155, 0.4547, 0.3254], ["O", 0.2396, 0.1084, 0.2569], ["O", 0.824, 0.7544, 0.5119], ["Mg", 0.3039, 0.7015, 0.8455], ["Si", 0.8908, 0.1981, 0.3224], ["O", 0.4473, 0.1715, 0.807], ["O", 0.8111, 0.2882, 0.8028], ["O", 0.0173, 0.3992, 0.7235], ["O", 0.0399, 0.8673, 0.6922], ["Mg", 0.8101, 0.6664, 0.8038], ["N", 0.297, 0.1286, 0.6721], ["Si", 0.5775, 0.6071, 0.6019], ["Mg", 0.7533, 0.6507, 0.2745], ["N", 0.5831, 0.5, 0.645], ["Mg", 0.5543, 0.8438, 0.6122], ["O", 0.6364, 0.0282, 0.8274], ["Mg", 0.2309, 0.0543, 0.8251], ["Si", 0.5077, 0.7234, 0.2674], ["N", 0.754, 0.4633, 0.2867], ["O", 0.376, 0.5742, 0.2855], ["Mg", 0.5424, 0.3279, 0.538], ["Mg", 0.8542, 0.95, 0.6263], ["Mg", 0.7272, 0.0466, 0.5192], ["Si", 0.1701, 0.122, 0.5617], ["O", 0.9867, 0.1231, 0.3162], ["O", 0.3983, 0.4454, 0.7395], ["N", 0.6351, 0.7103, 0.239], ["Mg", 0.1433, 0.3066, 0.8355], ["O", 0.8896, 0.5236, 0.6728], ["O", 0.7372, 0.7847, 0.8501], ["Mg", 0.9088, 0.5783, 0.435], ["N", 0.6065, 0.2517, 0.5966], ["Mg", 0.9863, 0.4707, 0.7847], ["N", 0.7827, 0.1703, 0.273], ["O", 0.6381, 0.4782, 0.8243], ["Si", 0.2668, 0.3657, 0.4307], ["Mg", 0.4518, 0.2849, 0.6311], ["O", 0.3828, 0.315, 0.4413], ["Mg", 0.4212, 0.3386, 0.8005], ["Mg", 0.8072, 0.3279, 0.4939], ["O", 0.3077, 0.4673, 0.3805], ["O", 0.2108, 0.8662, 0.1997], ["Mg", 0.5525, 0.5871, 0.851], ["O", 0.9302, 0.8085, 0.2958], ["O", 0.887, 0.8502, 0.3895], ["N", 0.1316, 0.0341, 0.8928], ["O", 0.1763, 0.5331, 0.5568], ["Si", 0.9892, 0.8174, 0.352], ["O", 0.1643, 0.2699, 0.5595], ["Si", 0.1202, 0.0223, 0.6649], ["N", 0.7426, 0.0421, 0.6477], ["O", 0.1641, 0.6137, 0.6606], ["Mg", 0.9989, 0.8081, 0.5614], ["N", 0.7923, 0.044, 0.7484], ["Mg", 0.648, 0.7643, 0.4989], ["Mg", 0.0599, 0.0138, 0.2838], ["N", 0.7272, 0.4643, 0.4856], ["O", 0.0553, 0.1187, 0.6932], ["O", 0.3566, 0.4325, 0.8458], ["Mg", 0.6232, 0.1784, 0.3871], ["Mg", 0.3291, 0.0715, 0.2066], ["Mg", 0.2666, 0.8981, 0.3873], ["Mg", 0.4609, 0.0005, 0.7862], ["Mg", 0.3915, 0.0165, 0.688], ["Mg", 0.9511, 0.5309, 0.313], ["N", 0.0587, 0.9973, 0.6046], ["N", 0.4693, 0.0137, 0.3404], ["Mg", 0.2369, 0.7034, 0.594], ["Mg", 0.9997, 0.1632, 0.4955], ["Si", 0.655, 0.9857, 0.7031], ["O", 0.2981, 0.8697, 0.7391], ["O", 0.7322, 0.6945, 0.7425], ["O", 0.4353, 0.7706, 0.9017], ["O", 0.3232, 0.7363, 0.3684], ["Mg", 0.874, 0.6697, 0.7075], ["Mg", 0.9992, 0.0578, 0.767], ["Si", 0.0113, 0.4805, 0.6745], ["Mg", 0.9403, 0.8848, 0.4632], ["Mg", 0.562, 0.0154, 0.2702], ["N", 0.5761, 0.542, 0.5438], ["O", 0.571, 0.818, 0.3205], ["O", 0.6623, 0.1209, 0.4575], ["Mg", 0.6605, 0.8141, 0.7676], ["O", 0.1906, 0.8241, 0.5471], ["O", 0.999, 0.372, 0.3349], ["Mg", 0.2905, 0.1307, 0.4772], ["N", 0.877, 0.2283, 0.5389], ["Mg", 0.4733, 0.9227, 0.4727], ["Mg", 0.0348, 0.0754, 0.3809], ["Mg", 0.5835, 0.4654, 0.4368], ["O", 0.9517, 0.6294, 0.7709], ["O", 0.0897, 0.039, 0.5085], ["Si", 0.7479, 0.5872, 0.5279], ["Mg", 0.3405, 0.1073, 0.3153], ["N", 0.5684, 0.8809, 0.4111], ["Mg", 0.7629, 0.2063, 0.6054], ["N", 0.8168, 0.985, 0.4649], ["O", 0.0278, 0.9099, 0.8003], ["O", 0.0445, 0.7632, 0.4659], ["O", 0.1264, 0.6195, 0.281], ["O", 0.9717, 0.6654, 0.3679], ["N", 0.3236, 0.9761, 0.4582], ["H", 0.6569, 0.7512, 0.2049], ["H", 0.8251, 0.1475, 0.2436], ["H", 0.1146, 0.8406, 0.2054], ["H", 0.5583, 0.0905, 0.1902], ["H", 0.4177, 0.804, 0.9317], ["H", 0.165, 0.119, 0.915], ["H", 0.1475, 0.9662, 0.9133], ["H", 0.3361, 0.9243, 0.8705]]}, "definitions": "The barrier for holes is the channel's valence edge less the insulator's, and that for electrons is the insulator's conduction edge less the channel's. By our own rule, the glass's valence edge passes over one filled level for every 20 anions, which in oxides usually puts it 0.2 to 0.7 eV under the highest, and with nitrogen can put it further. Its conduction edge passes over up to as many empty levels that are spread over fewer than ten atoms.", "notes_on_the_results": {"why_null": "Most of this design's stacks have no gap, so charge can cross their interfaces and pin the line-up. The mean barriers are left null, as are those of each stack with no gap."}, "run_times": ["r²SCAN and HSE06 on the channel in our DFT code, 2 runs (3 to 12 atoms): 8 to 30 s each on 16 vCPUs (AMD EPYC, Intel Xeon).", "melt, quench and vibrations of the glass with PET-MAD, 6 runs (133 atoms): 2,337 to 3,149 s each on 4 vCPUs (AMD EPYC).", "r²SCAN relaxation of the glass in our DFT code, 6 runs (133 atoms): 149 to 361 s each on 16 vCPUs (AMD EPYC, Intel Xeon).", "levels of the glass in our DFT code, once with HSE06 and twice with dielectric-dependent PBE0, 6 runs (133 atoms): 225 to 472 s each on 16 vCPUs (AMD EPYC, Intel Xeon).", "melt and quench of the film with PET-MAD, 16 runs (161 atoms): 2,232 to 3,647 s each on 4 vCPUs (AMD EPYC).", "relaxation of the sheet on the film with PET-MAD and D3, 16 runs (197 atoms): 511 to 706 s each on 4 vCPUs (AMD EPYC).", "r²SCAN+rVV10 relaxation of the stack in our DFT code, 16 runs (197 atoms): 86 to 236 s each on 16 vCPUs (AMD EPYC, Intel Xeon)."]}